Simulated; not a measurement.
{"formula": "Li2Al2Si4O11(OH)2·H2O", "space_group": "P1", "property": "spin–orbit splittings at the band edges", "method": {"name": "r²SCAN with spin–orbit coupling", "program": "dft", "known_error": "In our tests on 11 semiconductors with no atom heavier than tellurium, r²SCAN's split-off energies were typically 5% under the measured ones (in Carrier and Wei, arXiv:cond-mat/0403409), while its gaps are usually too narrow, and its spin splittings have had only one test against measurement (Sakano et al., arXiv:1205.3005)."}, "notes": ["The bands, and so the gap, were made self-consistent with spin–orbit coupling, with no atom moved.", "The remaining notes are on the crystal's structure and ground state.", "The gap in r²SCAN is typically 20 to 30% too narrow, by our tests."], "caution": "The crystal's structure or ground state is in some doubt; see the notes after the results.", "structure": {"cell": {"a": 4.95, "b": 7.528, "c": 8.412, "alpha": 68.09, "beta": 87.69, "gamma": 88.19}, "sites": [["Li", "1a", 0, 0, 0], ["Li", "1a", 0.4866, 0.2975, 0.4026], ["Al", "1a", 0.4751, 0.2279, 0.0877], ["Al", "1a", 0.9841, 0.2756, 0.5978], ["H", "1a", 0.424, 0.6695, 0.2647], ["H", "1a", 0.5353, 0.5509, 0.1611], ["H", "1a", 0.8354, 0.5676, 0.4058], ["H", "1a", 0.9736, 0.6668, 1.0294], ["Si", "1a", 0.3435, 0.6703, 0.8506], ["Si", "1a", 0.4865, 0.0888, 0.7949], ["Si", "1a", 0.8544, 0.6856, 0.6176], ["Si", "1a", 0.9752, 0.1019, 0.328], ["O", "1a", 0.1178, 0.2273, 0.4229], ["O", "1a", 0.128, 0.7487, 0.9969], ["O", "1a", 0.1698, 0.1017, 0.1686], ["O", "1a", 0.1743, 0.169, 0.778], ["O", "1a", 0.0659, 0.6293, 0.7659], ["O", "1a", 0.4508, 0.4759, 0.0049], ["O", "1a", 0.5154, 0.8693, 0.8142], ["O", "1a", 0.5615, 0.5739, 0.2693], ["O", "1a", 0.6231, 0.1145, 0.9569], ["O", "1a", 0.6483, 0.2143, 0.6196], ["O", "1a", 0.6821, 0.1917, 0.2615], ["O", "1a", 0.5493, 0.6373, 0.681], ["O", "1a", 0.9206, 0.8885, 0.4676], ["O", "1a", 0.9456, 0.5361, 0.5088]], "relaxed_in": "r²SCAN", "starting_structure": "a calculated one from the Materials Project"}, "values": {"r²SCAN_gap_without_the_coupling_eV": 4.93, "r²SCAN_gap_with_the_coupling_eV": 4.93, "valence_top_at": "Γ", "conduction_bottom_at": "Γ", "valence_spin_splitting_meV": 0, "valence_spin_splitting_coefficient_α_eV_Å": "under 0.05", "conduction_spin_splitting_meV": 0, "conduction_spin_splitting_coefficient_α_eV_Å": "under 0.05"}, "ground_state": {"method": "r²SCAN", "program": "dft", "energy_above_hull_meV_per_atom": 84, "magnetic_order": "none"}, "notes_on_the_results": {"notes": ["Without the coupling, neither edge is a threefold level that lies clear of the other bands, so no split-off energy is given.", "Spins at the valence edge: the band's two branches lie within 1 meV of each other. Near Γ they have no splitting that is linear in k, or one with a coefficient under 0.05 eV Å. The fit gives about 0.006, which is too small to be resolved here.", "Spins at the conduction edge: the band's two branches lie within 1 meV of each other. Near Γ they have no splitting that is linear in k, or one with a coefficient under 0.05 eV Å.", "The remaining notes are on the crystal's structure and ground state.", "The crystal's relaxation moved far from the starting structure.", "Another structure of this formula, a measured one (COD 9005576) in space group P1 too but with its atoms arranged differently, lies 82 meV per atom below the crystal."]}, "run_times": {"this_property": ["r²SCAN+SOC single point with band energies (26 atoms, 36 k-points, with a search for the band edges over many further k-points): 76 s on 16 vCPUs (AMD EPYC)."]}}